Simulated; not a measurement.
{"formula": "WICl3", "space_group": "C2/m", "property": "magnetic ordering temperature, exchange couplings and magnons", "method": {"name": "r²SCAN+U+rVV10 (U = 3 eV on W) fit to collinear orders' energies, with a classical Monte Carlo", "program": "The DFT code and UppASD 6.0.2", "known_error": "On oxides and fluorides with a U it was mostly too low, and came within a quarter of the measured ordering temperature for 7 of 9 in our first test but only 1 of 11 in a second, where it gave 0.1 to 2 times the measured one, and it was far too high for a ferromagnetic iodide."}, "notes": ["The couplings are from the energies of collinear orders, with the relaxed crystal held. 18 runs were made, in cells of up to 40 atoms. The k-meshes have 8 to 18 points.", "The Curie–Weiss temperature is much rougher than an ordering temperature, and can have the wrong sign where couplings compete.", "With the same couplings, quantum spins S would have mean-field and Curie–Weiss temperatures (S + 1)/S times as large as these classical ones.", "With a U the couplings and magnons may still be too strong. Classical spins order too low, which can hide that in the temperature.", "The values leave out spin–orbit coupling.", "The remaining notes are on the crystal's structure and ground state.", "The magnetic orders were compared without spin–orbit coupling, which is strong on W, and can change which is lowest.", "r²SCAN+U+rVV10 can choose the wrong magnetic order, or give one to a crystal that really has none.", "With a U, an order of the d orbitals can distort a crystal far more than it really does."], "caution": "Some of these results are doubtful; see the notes after them.", "values": {"neel_temperature_K": null}, "structure": {"cell": {"a": 12.141, "b": 8.112, "c": 7.601, "beta": 130.59}, "sites": [["W", "4i", 0.0009, 0, -0.235], ["I", "4i", 0.2095, 0, 0.7164], ["Cl", "4i", 0.1856, 0, 0.1868], ["Cl", "8j", 0.0039, 0.2861, 0.2459]], "relaxed_in": "r²SCAN+U+rVV10 (U = 3 eV on W)", "starting_structure": "a calculated one from the Open Quantum Materials Database"}, "ground_state": {"method": "r²SCAN+U+rVV10", "program": "dft", "energy_above_hull_meV_per_atom": 116, "magnetic_order": "antiferromagnetic"}, "notes_on_the_results": {"notes": ["The fit is too poor for any of the figures below to be given as a value. Such a misfit comes from couplings of more than two spins, from orbitals that are filled differently in different orders, or from longer couplings than could be fitted.", "They are fitted to E = −Σ J e·e over pairs of unit vectors, so a positive J favours parallel spins. There are 7 couplings, out to 7.1 Å, which take in those of longer bonds. Of the couplings, 5 are too small to tell from none, and taken as none. The fit has no separate term for one bond within that reach, at 7.14 Å, so its coupling is either missing or taken in by others. The fit misses the energies by 2.3 meV per spin, where those energies span 34 meV per spin. The spins are W 2.0 μB, by the orders' net moments.", "The chief couplings in meV, each with the first atom's number of such neighbours and how their spins lie: W–W −18.8 (1 at 3.59 Å, opposed), +14.1 (1 at 4.01 Å, parallel).", "All of one atom's couplings add up to: W +32.9 meV. In such a sum each counts as positive where it favours this order. In the model, parallel spins lie 19 meV per spin above this order, with the structure held.", "In the model this order is stable against every small turn, so no spiral, canting or other order lies lower.", "In a classical Monte Carlo (UppASD) it orders at 3.4 K, against 127 K in mean field. Its couplings of over a twentieth of the strongest join the spins only into chains. The Monte Carlo's figure then rests on what little holds the order together, and on the shape of the sample that was simulated, so it isn't given as a value. Whether and where the real crystal orders would also depend on quantum fluctuations and on the anisotropy, which is left out. The Curie–Weiss temperature is −18 K for these classical spins.", "Magnons, by UppASD's linear spin-wave theory without anisotropy: their band is 43 meV wide, and long waves travel at 14 km/s in the fastest direction. The long waves' speed in the slowest direction couldn't be settled.", "The remaining notes are on the crystal's structure and ground state.", "A U works against bonds between atoms of Mo or W, and favours moments in their place. In this crystal, atoms of Mo or W have moments, and their polyhedra share edges or faces. Not all such neighbours really bond. But if these do, their moments, their couplings and the gap may be false, and a form with shorter bonds may be more stable.", "The gap in r²SCAN+U+rVV10 may be too narrow, but a U on Mo or W can also open a gap in a crystal that is really a metal."]}, "run_times": {"this_property": ["r²SCAN+U+rVV10 single point, 18 runs (spin-polarised): from 9 s (20 atoms, 18 k-points) to 50 s (40 atoms, 12 k-points) on 16 vCPUs (Intel Xeon), summing to 8.7 min.", "UppASD, classical Heisenberg Monte Carlo temperature scan with the model's ground state and spin waves (4 spins and 4 couplings per cell, supercells of some thousands of spins): 16 s on 16 vCPUs (Intel Xeon).", "Together these used 2.4 vCPU-hours."]}}